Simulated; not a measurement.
{"formula": "Nb3Cu3C", "space_group": "Fd-3m", "property": "optical response and colour of a metal", "method": {"name": "r²SCAN", "program": "dft", "known_error": "In our tests on 21 metals, its reflectance near 633 nm missed the measured one by 4 percentage points in the median, but by 19 to 28 in copper, TiN and AuAl₂, and in an earlier test by 38 in VN."}, "notes": ["The spectrum is that of independent particles, without local fields or spin–orbit coupling. The free electrons' damping isn't calculated, but taken as 0.1 eV. The transitions between bands are smeared by 0.1 eV, and their lifetimes, which would smooth peaks and dips, are left out.", "A reflectance is a flat surface's at normal incidence, and the colour is that of its mirror reflection in daylight. They and ε are means over polarisations. The film is free-standing and has that mean ε, and the sunlight is AM1.5G. The sphere is far smaller than the wavelength, and a value for a range is a mean over photon energy.", "r²SCAN puts the filled d bands of Cu too high, so any transitions from them begin too low, in a true metal by some tenths of an eV.", "The lowest plasmon is taken as the first energy at which ε₁ rises through zero with an ε₂ under 2, or under 5 if that zero is sharp. The strongest peak of energy loss can lie far higher. Over 8 eV ε₁ often grazes zero, so the plasmon can be many eV wide, and another zero could have counted. Its energy hasn't been tested against measurement."], "structure": {"origin_choice": 2, "cell": {"a": 11.521}, "sites": [["Nb", "48f", 0.4409, 0.125, 0.125], ["Cu", "16c", 0, 0, 0], ["Cu", "32e", 0.2054, 0.2054, 0.2054], ["C", "16d", 0.5, 0.5, 0.5]], "relaxed_in": "r²SCAN", "starting_structure": "a calculated one from the Alexandria database"}, "values": {"unscreened_plasma_energy_of_free_electrons_eV": 3.34, "lowest_plasmon_eV": 17.7, "interband_onset_eV": null, "reflectance_percent": {"450 nm": 52, "550 nm": 55, "633 nm": 54, "650 nm": 53}, "permittivity_at_633_nm": {"ε1": 1.2, "ε2": 21}, "interband_ε2": {"0.5 eV": 109, "0.75 eV": 62, "1 eV": 43, "1.25 eV": 33, "1.5 eV": 27, "2 eV": 22, "3 eV": 17, "5 eV": 9.5}, "colour_CIELAB": {"L*": 79, "a*": 1, "b*": 3, "C*": 3}, "sunlight_absorbed_by_an_opaque_piece_percent": 39, "daylight_through_a_10_nm_film_percent": 23, "absorption_of_a_small_sphere_in_water_um2_per_um3": {"400 to 700 nm": 14, "700 to 1350 nm": 4.9}, "mean_interband_ε2_from_800_to_2500_nm": 50}, "ground_state": {"method": "r²SCAN", "program": "dft", "energy_above_hull_meV_per_atom": 41, "magnetic_order": "none"}, "notes_on_the_results": {"notes": ["The mean ε₁ first rises through zero at 1.88 eV, but with an ε₂ of 20 that is too damped to count as a plasmon. The lowest zero that is sharp, or has little loss, is the plasmon at 17.70 eV.", "The mean ε₂ of the transitions between bands is already over 1 at 0.3 eV, the lowest energy that is looked at, so no onset is given. A clear window, in which it stays under 1 just above the plasmon, is looked for only where the plasmon lies under 5 eV.", "The absorption of a small sphere of it in water has no strong, clear peak between 0.5 and 5 eV, but rises to 54 μm² per μm³ by 5 eV. The sphere's plasmon needs ε₁ near −3.5 and a small ε₂."]}, "run_times": {"this_property": ["r²SCAN single point with independent-particle optics (28 atoms, 6×6×6 k-mesh, 385 bands, k·p interpolation between the k-points): 5.8 min on 4 vCPUs (Intel Xeon)."]}}